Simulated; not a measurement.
{"title": "On bare rutile SnO₂(110), one Sn atom takes 1 tfac", "sort": "removal by an acid", "process": "A model of a step in thermal atomic layer etching. Materials and reagents are varied systematically, so this pair needn't be a known or workable etch.", "surface": "bare rutile SnO₂(110). The reacting atom is one of the top Sn atoms, chosen for its low coordination. It starts with 5 O as neighbours.", "notation": "Each energy is that of its equation's right side less the left, so it's negative where energy is released. What isn't in square brackets is a gas. tfac is trifluoroacetylacetonate.", "series": [{"series": "On oxides, a metal atom takes 1 tfac", "what_changes": "the surface", "here": "bare rutile SnO₂(110)"}, {"series": "On the (110) face of a rutile dioxide, a metal atom takes 1 tfac", "what_changes": "the compound", "here": "SnO₂"}, {"series": "On bare rutile SnO₂(110), one Sn atom takes 1 of an anionic ligand", "what_changes": "the ligand", "here": "tfac"}, {"series": "On bare rutile SnO₂(110), one Sn atom takes one tfac after another", "what_changes": "their number", "here": 1}], "method": {"slab": "The slab was cut from the bulk crystal, with 4 trilayers, of which the lowest 2 are held. Its back is bare and relaxed. For this record DFT relaxed all but the 72 held atoms of the slab's 144 (Sn₄₈O₉₆), in a periodic cell of 11.71 by 11.71 Å at 70° (1.29 nm²) that is 32.5 Å high.", "dft": "Plane-wave PAW DFT in our DFT code, with a cutoff of 570 eV (around which the plane waves fade out), the Γ point alone, Gaussian smearing of 0.02 eV and a dipole correction. Each gas is one molecule in a box, at the same cutoff. Structures were converged on r²SCAN+rVV10's own forces, to 0.03 eV/Å unless a doubt says otherwise, by our optimiser, in which a learned potential only chooses the next point. Each energy is then a single point with a search for lower electronic states, magnetic ones included. The values in HSE06-D3(BJ), rev-vdW-DF2, RPBE and ωB97M-V are such single points on r²SCAN+rVV10's structures, and not those methods' own minima or saddles. RPBE has no dispersion term, so can put a state that dispersion binds, as it does a large adsorbed molecule, far too high.", "search": "Each changed surface was searched with the potential PET-MAD-S 1.6, learned from r²SCAN without spin, with D3(BJ) added, in 432 relaxations from random starts, short hot dynamics, ligands placed anew, hops of anions and hops of protons. Only forms in which every ligand is whole and bonded to the reacting atom, and no other metal atom has moved by over 1.6 Å, were counted. Those counts include a deeper search, from new starts and with more moves of anions, for the surface with 1 tfac on its Sn atom and 1 H on its O atoms. Molecules' shapes and spins were searched with the learned potential OrbMol-v2. DFT relaxed the lowest one or few of each, and its own lowest is given. A lower form may exist."}, "known_errors": ["This sort missed our check against whether acetylacetone etches oxide powders continuously, a little or not at all, which tests only an order. Over 9 cases, the energy of an atom's whole removal from one flat face in r²SCAN+rVV10 put 7 of 20 like pairs (35%) in the measured order, where the mark was 75% and chance gives 50%. So these energies alone don't tell which oxides an acid etches. No other acid was tested. Split afterwards, 4 of 6 pairs of one valence were right, but only 3 of the other 14. The likely reason is that these energies lack the entropy of the gas that is used up, and so favour a metal that takes more ligands.", "A search with twice the effort and another seed led DFT to a form of one of the changed surfaces over 0.1 eV lower in 11 of 46 repeated cases (by up to 1.33 eV). Those repeats were made without any deeper search. On halides, slabs with 1.5 to 2.1 times the atoms changed 12 cases' energies by 0.076 eV on average (2.1% of their mean size), and by at most 0.22. VASP, on the same structures and where it found the same total moments, changed 26 cases' energies by 0.035 eV on average (1.3% of their mean size), and by at most 0.18. A finer k-mesh changed 24 cases' energies by 0.007 eV on average (0.2% of their mean size), and by at most 0.08.", "With two or more ligands on the atom, one search alone can miss a far lower form. ", "Molecules and crystals passed our check of the changes between like cases, against measured or tabulated enthalpies, which include the vibrations that these energies lack. r²SCAN+rVV10's mean errors, with their shares of the enthalpies' mean size, were 0.17 eV (5%) for 19 sublimations of halides, 0.10 eV (9%) for 13 gaseous dimers and adducts, 0.31 eV (33%) for 9 gas reactions that each exchange two to four F for Cl (half of it from InF₃ alone) and 0.33 eV (35%) for 4 reactions that form gaseous acetylacetonates. In the first two groups its values mostly lie above the enthalpies. On r²SCAN+rVV10's structures the four shares were 4, 8, 50 and 52% in HSE06-D3(BJ); 11, 10, 39 and 46% in rev-vdW-DF2; 43, 42, 41 and 53% in RPBE; 4, 5, 35 and 24% in ωB97M-V.", "Energies are electronic ones, extrapolated to no smearing, with no zero-point, thermal or entropy terms and no spin–orbit coupling. They hold for this slab and coverage, and the slab's size wasn't varied for this case.", "These are differences between minima. No barrier was calculated, nor any decomposition of the ligands, and each gas is the one written molecule, though some would condense or form larger ones."], "doubts": ["Binding on this face changes with the number of layers. On the bare slab, split water is bound about 0.1 eV (6%) more weakly than with five or six."], "values": [{"quantity": "energy to take up the last ligand from its acid", "definition": "[the starting surface] + Htfac → [the surface with 1 tfac on its Sn atom and 1 H on its O atoms]", "eV": {"r²SCAN+rVV10": -3.19, "HSE06-D3(BJ)": -3.07, "rev-vdW-DF2": -2.48, "RPBE": -0.94, "ωB97M-V": -3.41}, "agreement": "The 4 methods with dispersion agree on the sign, and span 0.93 eV, or 29% of r²SCAN+rVV10's value. RPBE, without dispersion, has the same sign as r²SCAN+rVV10."}], "states": {"about": "All of these are r²SCAN+rVV10's, unless a key names another method. An atom's number is its place in the cell, and a bonded neighbour is any atom within about 1.3 times the sum of the covalent radii. A slab's gap and edges are those of the whole thin slab at its k-points, surface states and underside included, so they aren't the material's own. The dipole is the whole cell's, and is positive where its positive end is on top. Numbers differ from state to state. Positions are those of the reacting atom, its ligands and their bonded neighbours, or of the atoms around a vacancy, with the vacuum along +z.", "each": [{"state": "the starting surface", "formula": "Sn₄₈O₉₆", "bonded_neighbours_Å": {"Sn116": "O104 1.98, O127 2.05, O128 2.05, O134 2.05, O133 2.05"}, "bonds_that_tie_it_to_the_surface_Å": {"Sn116": [1.98, 2.05, 2.05, 2.05, 2.05]}, "bader_charges_e": {"Sn116": 2.53}, "gap_eV": {"r²SCAN+rVV10": 1.44, "HSE06-D3(BJ)": 2.43}, "band_edges_from_the_vacuum_eV": {"r²SCAN+rVV10": {"highest_filled": -7.84, "lowest_empty": -6.4}, "HSE06-D3(BJ)": {"highest_filled": -8.65, "lowest_empty": -6.22}}, "dipole_e_Å": -0.02, "positions_Å": "O104 12.41 4.58 15.33; Sn116 12.40 4.58 17.31; O127 10.38 4.69 17.60; O128 13.00 6.52 17.60; O133 11.81 2.64 17.60; O134 14.43 4.48 17.60"}, {"state": "the surface with 1 tfac on its Sn atom and 1 H on its O atoms", "formula": "Sn₄₈C₅H₅O₉₈F₃", "other_starts_relaxed_by_dft_lie_higher_by_eV": [0.05, 0.19], "bonded_neighbours_Å": {"Sn116": "O127 2.04, O104 2.05, O133 2.06, O128 2.07, O134 2.08, O155 2.09", "H145": "O140 0.97"}, "bonds_that_tie_it_to_the_surface_Å": {"Sn116": [2.04, 2.05, 2.06, 2.07, 2.08]}, "ligands'_bonds_to_metal_atoms_Å": ["tfac: O146–Sn115 2.09, O155–Sn116 2.09"], "rise_from_its_starting_place_Å": 0.11, "bader_charges_e": {"Sn116": 2.63, "O146": -1.25, "O155": -1.28, "sum over the ligands": -0.71}, "gap_eV": {"r²SCAN+rVV10": 1.33, "HSE06-D3(BJ)": 2.05}, "band_edges_from_the_vacuum_eV": {"r²SCAN+rVV10": {"highest_filled": -6.98, "lowest_empty": -5.65}, "HSE06-D3(BJ)": {"highest_filled": -7.49, "lowest_empty": -5.45}}, "dipole_e_Å": 0.49, "positions_Å": "O104 12.42 4.60 15.38; Sn115 9.79 2.75 17.45; Sn116 12.39 4.59 17.43; O127 10.36 4.71 17.41; O128 13.04 6.55 17.54; O133 11.85 2.60 17.39; O134 14.47 4.46 17.51; O140 14.30 1.86 18.89; H145 13.90 2.41 19.57; O146 9.90 2.82 19.53; C147 9.67 3.70 20.42; C148 8.40 3.41 21.25; F149 7.88 4.50 21.83; F150 8.72 2.54 22.23; F151 7.45 2.83 20.50; C152 10.45 4.77 20.83; C153 11.74 5.10 20.40; C154 12.48 6.20 21.08; O155 12.39 4.43 19.51; H156 10.03 5.39 21.61; H157 12.86 6.90 20.33; H158 13.35 5.77 21.59; H159 11.87 6.74 21.79"}, {"state": "Htfac", "formula": "C₅H₅O₂F₃", "bonded_neighbours_Å": {"H1": "O11 1.02"}, "bader_charges_e": {"H1": 0.65, "O11": -1.19}}]}, "run_times": ["r²SCAN+rVV10 relaxation in our DFT code, with the learned potential PET-MAD choosing the steps, 4 runs (144 to 159 atoms): 77 to 256 s each on 16 vCPUs (AMD EPYC, Intel Xeon).", "r²SCAN+rVV10 single point in our DFT code, with a search for lower electronic states, 4 runs (144 to 159 atoms): 75 to 225 s each on 16 vCPUs (AMD EPYC, Intel Xeon).", "search for low forms with the learned potential PET-MAD and D3(BJ), 4 runs (147 to 159 atoms): 2,015 to 3,445 s each on 16 vCPUs (AMD EPYC, Intel Xeon).", "search for low forms with the learned potential PET-MAD and D3(BJ) (144 atoms): 1,638 s on 32 vCPUs (Intel Xeon).", "rev-vdW-DF2 single point in our DFT code, with a search for lower electronic states, 2 runs (144 to 159 atoms): 55 to 159 s each on 16 vCPUs (AMD EPYC, Intel Xeon).", "RPBE single point in our DFT code, with a search for lower electronic states, 2 runs (144 to 159 atoms): 53 to 137 s each on 16 vCPUs (AMD EPYC, Intel Xeon).", "HSE06-D3(BJ) single point in our DFT code, with a search for lower electronic states (144 atoms): 14 s on one H200.", "ωB97M-V single point in our DFT code, with a search for lower electronic states (144 atoms): 31 s on one H200.", "HSE06-D3(BJ) single point in our DFT code, with a search for lower electronic states (159 atoms): 572 s on 16 vCPUs (AMD EPYC).", "ωB97M-V single point in our DFT code, with a search for lower electronic states (159 atoms): 2,039 s on 16 vCPUs (Intel Xeon).", "search for a molecule's low forms with the learned potential OrbMol-v2 (15 atoms): 101 s on 8 vCPUs (AMD EPYC).", "r²SCAN+rVV10 relaxation of a molecule in our DFT code, with the learned potential OrbMol-v2 choosing the steps (15 atoms): 47 s on 16 vCPUs (AMD EPYC).", "r²SCAN+rVV10 single point of a molecule in our DFT code, with a search for lower electronic states (15 atoms): 43 s on 16 vCPUs (AMD EPYC).", "rev-vdW-DF2 single point of a molecule in our DFT code, with a search for lower electronic states (15 atoms): 20 s on 16 vCPUs (AMD EPYC).", "RPBE single point of a molecule in our DFT code, with a search for lower electronic states (15 atoms): 10 s on 16 vCPUs (AMD EPYC).", "HSE06-D3(BJ) single point of a molecule in our DFT code, with a search for lower electronic states (15 atoms): 19 s on one H200.", "ωB97M-V single point of a molecule in our DFT code, with a search for lower electronic states (15 atoms): 22 s on one H200."]}